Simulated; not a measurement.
{"formula": "Mg2BiSe", "space_group": "R-3m", "property": "plasma frequency and Fermi velocity", "method": {"name": "r²SCAN", "program": "The DFT code and BoltzTraP2 26.3.1", "known_error": "In our tests on 28 metals, its plasma frequencies missed the measured ones by 13% in the median and were mostly too high, most of all in the magnets Fe and FeSn, at 1.7 and 2.6 times the measured."}, "notes": ["BoltzTraP2 interpolated the bands from 598 irreducible k-points. The sums over the Fermi surface are at 300 K, without spin–orbit coupling. The plasma frequency is Drude's, unscreened. All electrons are taken to have one mean free path λ, which isn't calculated. Correlations that make electrons heavier are left out."], "values": {"plasma_frequency_eV": 4.74, "rms_fermi_velocity_1e5_m_per_s": 9.25, "resistivity_times_mean_free_path_1e-16_ohm_m2": 21.5, "lowest_plasma_frequency_eV": 0.58, "highest_plasma_frequency_eV": 5.8, "resistivity_times_mean_free_path_along_best_axis_1e-16_ohm_m2": 14.5, "resistivity_times_mean_free_path_along_worst_axis_1e-16_ohm_m2": 979}, "structure": {"cell": {"a": 3.893, "c": 21.797}, "sites": [["Mg", "6c", 0, 0, 0.2385], ["Bi", "3a", 0, 0, 0], ["Se", "3b", 0, 0, 0.5]], "relaxed_in": "r²SCAN", "starting_structure": "a calculated one from the Alexandria database"}, "ground_state": {"method": "r²SCAN", "program": "dft", "energy_above_hull_meV_per_atom": 88, "magnetic_order": "none"}, "notes_on_the_results": {"notes": ["The plasma frequency is 5.80 eV in the ab plane and 0.58 along c, with a root mean square of 4.74. On their own k-mesh, these sums have 0.24 states per eV and atom at the Fermi level.", "The resistivity times λ is 14.5 × 10⁻¹⁶ Ω m² in the ab plane and 979 along c, with a harmonic mean of 21.5."]}, "run_times": {"this_property": ["r²SCAN single point with band energies, 4 runs (4 atoms, 500 k-points): from 10 s (bands at 98 k-points) to 13 s (bands at 320 k-points) on 4 vCPUs (AMD EPYC), summing to 46 s.", "r²SCAN single point with band energies (4 atoms, 500 k-points, bands at 598 k-points): 7 s on 16 vCPUs (AMD EPYC).", "BoltzTraP2, band interpolation and Boltzmann transport, 3 runs (4 atoms, 3 bands): from 10 s (98 irreducible k-points) to 11 s (264 irreducible k-points) on 4 vCPUs (AMD EPYC), summing to 31 s.", "Together these used 7.0 vCPU-minutes."]}}